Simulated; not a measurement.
{"formula": "RbMnBr2Cl", "space_group": "R-3m", "property": "magnetocrystalline anisotropy and orbital moments", "method": {"name": "r²SCAN with spin–orbit coupling, in the projected form, by second variation", "program": "dft", "known_error": "On insulators with first-row d³ or high-spin d⁵ ions in our tests, it missed the measured anisotropy by up to 0.35 meV per magnetic atom. On eight of those in the DFT code, second variation missed by up to 0.13 meV, which was half of that crystal's measured value, and gave the wrong sign for one with a tiny anisotropy. r²SCAN has no unique form for spins that can tilt. On 60 random magnets with small cells, in the DFT code but with older PAW data and coarser k-meshes, the spin–orbit part in its multicollinear form, which we trust less, differed from the projected form's by a median of 21%, and had the other sign for 6. In the projected form, second variation came within 10% of self-consistent runs for 56 of the 58 of those that had both."}, "notes": ["In the calculated order, spins are opposed in all of the Mn1–Mn2 pairs at 3.27 Å. An element's sites are numbered as they come in the structure. The real crystal's pattern can be another.", "The anisotropy is for 0 K, and includes the dipolar energy. We haven't tested the orbital moments against measurements.", "The remaining notes are on the crystal's structure and ground state.", "In our tests on five chlorides and bromides, the gap in r²SCAN with a U was up to 1.5 eV too narrow.", "r²SCAN+U+rVV10 can choose the wrong magnetic order, or give one to a crystal that really has none."], "caution": "Some of these results are doubtful; see the notes after them.", "structure": {"cell": {"a": 7.337, "c": 27.876}, "sites": [["Rb", "3a", 0, 0, 0], ["Rb", "6c", 0, 0, 0.2254], ["Mn", "3b", 0, 0, 0.5], ["Mn", "6c", 0, 0, 0.3826], ["Br", "18h", 0.1672, 0.8328, 0.558], ["Cl", "9e", 0.5, 0, 0]], "relaxed_in": "r²SCAN+U+rVV10 (U = 1.7 eV on Mn)", "starting_structure": "a calculated one, made by putting other elements into a structure from the Materials Project or the Crystallography Open Database and relaxing it with the learned potential PET-OMat"}, "values": {"anisotropy_constant_MJ_per_m3": -0.062, "anisotropy_energy_meV_per_magnetic_atom": -0.056, "easy_plane_at_right_angles_to": "c", "direction_is_clear_of_the_known_error": false, "orbital_moments_μB": {"spins along c": {"Mn1": 0.014, "Mn2": 0.009}, "spins along a": {"Mn1": 0.013, "Mn2": 0.009}}}, "ground_state": {"method": "r²SCAN+U+rVV10", "program": "dft", "energy_above_hull_meV_per_atom": 7, "magnetic_order": "antiferromagnetic"}, "notes_on_the_results": {"notes": ["Spin–orbit coupling is added to the collinear state by second variation. In r²SCAN the spin moments within atomic spheres are Mn1 ±4.47, Mn2 ±4.41 μB. This calculation leaves out the U, so its moments and gap differ from the ground state's. Without spin–orbit coupling, and on a rough k-mesh, the gap is about 3.2 eV.", "The spins come out lying in the plane at right angles to c. Along c they cost 0.056 meV per magnetic atom more, so K = −0.062 MJ/m³. In our tests on insulators semilocal functionals have missed by as much as this K, so which direction is easiest is in some doubt.", "In meV per magnetic atom, the energy along a less that along c is made of +0.004 from spin–orbit coupling in second variation and −0.060 from the dipolar fields between the atoms (without a sample's shape). Half the change in each element's spin–orbit energy is Rb +0.000, Mn −0.024, Br +0.025, Cl +0.003. That splits what two elements cause together equally between them, and would add up to the first part if second order were exact.", "Orbital moments are means over a site's atoms, projected on orthogonalised (Löwdin) atomic orbitals, in second variation, and positive where parallel to the atom's spin.", "The elements' parts nearly cancel, so second variation may be far off a self-consistent result.", "The dipolar part is summed over the spin density of the run without spin–orbit coupling. It leaves out each atom's field on itself, taking an atom to be all the points that lie nearest to it.", "In its projected form, r²SCAN sees the spin density only along the direction that is being tested, so a tilt of the spins away from that direction has no exchange field.", "The finest k-mesh has 128 points, with a smearing of 0.05 eV. The directions are compared by their free energies at that smearing. The PAW data and the cutoff, of 528 eV, are the defaults of the DFT code."]}, "run_times": {"this_property": ["r²SCAN single point (30 atoms, 16 k-points, spin-polarised): 14 s on 8 vCPUs (Intel Xeon).", "NumPy and SciPy, dipolar sum over the spin density: 25 s on 8 vCPUs (Intel Xeon).", "r²SCAN single point with force-theorem magnetic anisotropy, continued from the converged state, 2 runs (30 atoms, 16 k-points, spin-polarised): 58 s and 2.0 min (128-point k-mesh for the non-self-consistent bands) on 8 vCPUs (Intel Xeon).", "Together these used 29 vCPU-minutes."]}}